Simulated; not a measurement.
{"property": "capture of carriers at a defect's level", "host": "4H-SiC", "formula": "SiC", "space_group": "P6_3mc", "defect": "C on a site of Si next to an interstitial N", "symbol": "C_Si–N_i", "level": "(0/-1)", "lies_on": "the quasi-cubic site of Si", "method": "Every value is calculated by DFT, and not measured, in our plane-wave PAW DFT code. Each is under its method's name: the screened hybrid HSE06; DD-r²SCAN, which is r²SCAN with a share of 1/ε∞ = 0.151 of unscreened exact exchange; the middle-range hybrid HISS; or plain r²SCAN, whose gap is too narrow. The cell has 160 sites, on r²SCAN's lattice, with a shifted 2×2×2 k-mesh and smooth cutoffs centred on 480 eV (HSE06 and HISS) and 510 eV (DD-r²SCAN and r²SCAN). Each charge's start came from a search of many sites, shapes and spins in r²SCAN and HSE06, on an earlier build. HSE06 relaxed those starts. To find two states that a downhill path joins, one charge's structure is then given the other charge and relaxed. Each method relaxed both states at those spins, and followed each along the line through the minima, with closed shells kept unpolarised. Lower electronic states were searched for at both minima's structures, and not at the other points. The points take a looser SCF tolerance than the default, which moved a test's energy by under 0.2 meV. Where the carrier leaves its orbital on the defect, the difference of the two curves is extended as a straight line. Levels have Kumagai and Oba's correction (Phys. Rev. B 89, 195205), and count from that method's own band edges. The ions beyond the cell are added, as a second vibration that a point charge displaces, to the relaxation energies, Huang–Rhys factors, light, barriers and cross-sections. Cross-sections follow Alkauskas, Yan and Van de Walle (Phys. Rev. B 90, 075202), on each method's anharmonic curves. All take HSE06's electron–phonon coupling with the bands within 26 meV of the edge, uncorrected for the cell's charge, and a point charge's Sommerfeld factor at HSE06's harmonic mean mass. That analysis is by our own code. There is no spin–orbit coupling, dispersion term, vibrational entropy or narrowing of the gap by vibrations.", "lab_check": {"result": "This kind missed most of the marks that were set before it was compared with measurements. Only its levels passed. The figures are HSE06's, mostly for Si, Ge and GaN, and no gate oxide or silicon nitride was checked.", "levels": "Passed in HSE06 and DD-r²SCAN, and missed in the other two. 55 of 57 were found, and missed by 0.13 eV on average (10% of the gap), and by up to 0.67. DD-r²SCAN's missed by 0.13, HISS's by 0.18 and r²SCAN's by 0.28. Differences within a host missed by 0.14 eV, which is 90% of their mean size, though those over 0.2 eV had the right sign in 93% of pairs. The only three in oxides (Ga₂O₃ and ZnO) were all about 0.4 eV too shallow (34 to 71% of their depth). HSE06's gaps of GaN and AlN are 8% too narrow, and the other hybrids' 5 to 16% too wide. Oxides' gaps may be further off.", "relaxation_energies": "Missed. 20 were too large by 0.17 eV on average (53% of the measured mean), as an offset and not a factor, and the other hybrids' were larger still. In GaN about 0.07 eV of that comes from how the measured ones are defined. Changes within a host were good to 28%, and those over 0.1 eV had the right sign in 96% of pairs. Ten phonon energies were 37% too low, largely as they leave out the ions beyond the cell.", "light": "Missed. All 16 energies were too low, by 0.45 eV on average (17%; DD-r²SCAN's missed by 12% and HISS's by 11%) and by up to 1.3 in ZnO, though changes over 0.2 eV within a host all had the right sign. Ten widths in GaN were within 11% on average, but their order was unreliable.", "cross_sections": "Missed badly. 30 of 44 got a value. The 16 that release under three times their relaxation energy were off by a median factor of 10, and by up to 10⁵. The other 14 were off by a median factor of about 6,000, and by up to 10¹⁰ or more, nearly all too low, as were all 7 at attractive centres.", "barriers": "Missed. The cross-sections' own had a value for only 11, which missed by 0.02 eV on average, or as much as their size. Of the 16 classical barriers on the curves, 8 were under 0.1 eV, and the rest were 0.12 to 2.3 eV. So a high barrier or a small cross-section here doesn't show that the real capture is slow."}, "known_error": "A random sample, of 69 levels of 25 defects, was repeated in HSE06 in a cell about twice as large, at one k-point. In gaps over 2 eV the levels moved by 0.3% of the gap on average, the relaxation energies by 1.5% of their mean and the barriers by 5% of theirs. In narrower gaps those were 1.3%, 7% and 27%, the last mostly in a few cases. Cross-sections typically moved under twofold, but at worst by over 10⁵ (in Ge). By the later, fuller set of those repeats, about one in nine distances between the minima, and one in seven Huang–Rhys factors, moved by 10% or more. Searching 26 crossings in all coordinates changed their barriers by about 20% of their mean, and lowered 5 by over 0.1 eV. In a small cell, VASP's HSE06 repeated 172 sums of the two relaxation energies to 0.3% of their mean in the wider gaps, and to 0.5% in the narrower. In one more it ended in another electronic state, and was 55% higher. A barrier that rests on an extended curve is rough. Searching 61 defects again, with three times the random moves, found a lower state at 7 of their 183 stable charges (4%).", "definitions": "Q is the mass-weighted distance along the straight line from the higher charge's minimum (x = 0) to the lower's (x = 1). A charge's relaxation energy is its energy at the other's structure above its own minimum. Its phonon energy is from the cell's curvature along Q about that minimum, and its Huang–Rhys factor counts the phonons in its relaxation. A barrier on the curves is the least classical energy at which the two states meet, with the carrier at its band's edge. Tunnelling or a crossing off the line can make a real activation energy far lower, and a repulsive centre's field adds to it. Marcus's is (released − λ)²/4λ, for the mean relaxation energy λ, where the two are within twofold. A capture is inverted if it releases more than the final charge's relaxation energy. Light's energies are vertical ones, between the level and that band's edge. They're given where they lie in the gap and both charges keep the carrier on the defect, and don't show that it glows. A width is at half height, for a Gaussian. It takes one vibration along the line for all those in the cell, and so is narrower than they would give wherever soft and stiff ones both take part. A cross-section is for direct capture by many phonons alone, into one final structure, and is the coefficient over √(3kT/m), with the density-of-states mass. It leaves out capture through excited or hydrogen-like states, other vibrations, Auger capture and light, so a real one can be far larger. The carrier is taken to be in its band, though many oxides trap holes by themselves. A host's atom between the sites, with an empty site beside it, has sometimes just swung aside by about 1 Å, with its bonds whole. A small v is a vacancy.", "notes_with_values_in_HSE06_unless_they_name_another_method": ["Some of these results are doubtful; see the notes after them."], "band_gap_eV": {"HSE06": 3.14, "DD-r²SCAN": 3.5, "HISS": 3.68, "r²SCAN": 2.61}, "level_above_valence_band_eV": {"HSE06": 2.72, "DD-r²SCAN": 2.96, "HISS": 3.19, "r²SCAN": 2.35}, "distance_between_the_minima_u½Å": {"HSE06": 1.97, "DD-r²SCAN": 2.03, "HISS": 2.0, "r²SCAN": 2.0}, "longest_move_of_an_atom_Å": {"HSE06": 0.32, "DD-r²SCAN": 0.33, "HISS": 0.32, "r²SCAN": 0.32}, "part_of_each_relaxation_energy_from_ions_beyond_the_cell_eV": 0.09, "states": [{"charge": 0, "net_spin_μB": 1, "structure_in_HSE06": "One N lies 0.67 Å from a 4-fold site of C, with 1 C at 1.37 Å and 2 Si at 1.71 to 1.72 Å. One C lies on a 4-fold site of Si, with 4 C at 1.50 to 1.69 Å. Those two atoms are 2.47 Å apart. Of the host's other atoms, these have drawn apart: Si–C from 1.90 to 2.54 Å and C–Si from 1.88 to 2.59 Å.", "relaxation_energy_eV": {"HSE06": 1.02, "DD-r²SCAN": 1.11, "HISS": 1.18, "r²SCAN": 1.01}, "phonon_energy_meV": {"HSE06": 45, "DD-r²SCAN": 47, "HISS": 48, "r²SCAN": 45}, "Huang_Rhys_factor": {"HSE06": 21.0, "DD-r²SCAN": 23.0, "HISS": 23.0, "r²SCAN": 21.0}}, {"charge": -1, "net_spin_μB": 0, "structure_in_HSE06": "One N lies 0.69 Å from a 4-fold site of C, with 1 C at 1.42 Å and 2 Si at 1.66 to 1.69 Å. One C lies on a 4-fold site of Si, with 4 C at 1.51 to 1.71 Å. Those two atoms are 2.49 Å apart. Of the host's other atoms, these have drawn apart: C–Si from 1.88 to 2.81 Å.", "relaxation_energy_eV": {"HSE06": 0.7, "DD-r²SCAN": 0.73, "HISS": 0.77, "r²SCAN": 0.64}, "phonon_energy_meV": {"HSE06": 51, "DD-r²SCAN": 52, "HISS": 53, "r²SCAN": 49}, "Huang_Rhys_factor": {"HSE06": 13.0, "DD-r²SCAN": 13.0, "HISS": 14.0, "r²SCAN": 12.0}}], "electron_capture": {"reaction": "C_Si–N_i(0) + e⁻ → C_Si–N_i(-1)", "centre": "neutral", "energy_released_eV": {"HSE06": 0.42, "DD-r²SCAN": 0.54, "HISS": 0.49, "r²SCAN": 0.25}, "barrier_on_the_curves_eV": {"HSE06": 0.05, "DD-r²SCAN": 0.03, "HISS": 0.06, "r²SCAN": 0.11}, "Marcus's_barrier_eV": {"HSE06": 0.06, "DD-r²SCAN": 0.04, "HISS": 0.06, "r²SCAN": 0.1}, "absorbed_light_that_frees_the_carrier_eV": {"HSE06": 1.45, "DD-r²SCAN": 1.65, "HISS": 1.67, "r²SCAN": 1.26}, "direct_multiphonon_cross_section_at_300_K_cm²": {"HSE06": 4.7e-15, "DD-r²SCAN": 1.5e-14, "HISS": 4.9e-15, "r²SCAN": 5.5e-16}, "its_range_among_the_hybrids_in_decades": 0.5, "in_HSE06": {"coupling_eV_per_u½Å": 0.065, "coupling_taken_at": "C_Si–N_i(-1)", "Sommerfeld_factor_at_300_K": 1.0, "coefficient_at_300_K_cm³_per_s": 9.3e-08, "cross_section_cm²": {"150 K": 5e-15, "450 K": 4.7e-15}, "its_activation_energy_near_300_K_eV": 0.0}}, "hole_capture": {"reaction": "C_Si–N_i(-1) + h⁺ → C_Si–N_i(0)", "centre": "attractive", "energy_released_eV": {"HSE06": 2.72, "DD-r²SCAN": 2.96, "HISS": 3.19, "r²SCAN": 2.35}, "barrier_rests_on_an_extended_curve_in": "HSE06, DD-r²SCAN, HISS and r²SCAN", "barrier_on_the_curves_eV": {"HSE06": 1.14, "DD-r²SCAN": "1.3 to 2.0, by where the extension begins", "HISS": 1.84, "r²SCAN": "0.7 to 1.2, by where the extension begins"}, "Marcus's_barrier_eV": {"HSE06": 1.0, "DD-r²SCAN": 1.13, "HISS": 1.25, "r²SCAN": 0.71}, "emitted_light_eV": {"HSE06": 1.69, "DD-r²SCAN": 1.85, "HISS": 2.01, "r²SCAN": 1.35}, "its_width_at_0_K_eV": {"HSE06": 0.53, "DD-r²SCAN": 0.55, "HISS": 0.59, "r²SCAN": 0.52}, "doubts_on_the_cross_section": "An attractive centre often captures much faster through its hydrogen-like states.", "direct_multiphonon_cross_section_at_300_K_cm²": {"HSE06": 6.2e-21, "HISS": 4.3e-23}, "its_range_among_the_hybrids_in_decades": 2.2, "in_HSE06": {"coupling_eV_per_u½Å": 0.051, "coupling_taken_at": "C_Si–N_i(-1)", "Sommerfeld_factor_at_300_K": 13.0, "coefficient_at_300_K_cm³_per_s": 5.7e-14, "cross_section_cm²": {"150 K": 3.4e-21, "450 K": 2.2e-20}, "its_activation_energy_near_300_K_eV": 0.06}}, "agreement_between_methods": {"the_level_lies": {"in the gap's upper half": "HSE06, DD-r²SCAN, HISS and r²SCAN"}, "the_lower_barrier_on_the_curves_is": {"the electron's": "HSE06 and HISS"}, "the_electron's_capture_is": {"not inverted": "HSE06, DD-r²SCAN, HISS and r²SCAN"}, "the_hole's_capture_is": {"inverted": "HSE06, DD-r²SCAN, HISS and r²SCAN"}, "range_of_λ_among_the_hybrids_as_percent_of_its_mean": 13}, "atoms_in_HSE06": {"orbital_that_takes_the_carrier": "By Löwdin's projections at x = 0.5 and one k-point, which can make like atoms differ, it has 56% on C2 (mostly p) and 6% on N1 (mostly p), and 5% on the half of the atoms that is furthest from the defect.", "bonds_and_near_distances_that_change_most_Å_from_0_to_-1": ["Si1–C2 2.538 → 2.102", "Si1–C6 1.847 → 1.946", "Si2–N1 1.722 → 1.663", "C2–N1 1.373 → 1.417", "C4–C1 1.640 → 1.672", "Si3–C7 1.858 → 1.888"], "columns": "atom | place at x = 0, in Å from the defect's middle | move to x = 1, in Å | moments at x = 0 and 1, in μB | Bader charges likewise", "nearest_atoms": ["N1 | 0.75 0.80 -0.57 | 0.05 0.09 0.10 | 0.10 0.00 | -2.03 -2.05", "C1 | -0.75 -0.80 0.57 | 0.04 -0.03 -0.08 | 0.03 0.00 | 0.07 0.06", "C2 | 0.62 -0.33 0.20 | 0.01 -0.13 -0.29 | 0.51 0.00 | -0.32 -0.76", "C3 | -0.72 -2.31 -0.07 | -0.02 -0.04 0.01 | 0.04 0.00 | -2.09 -2.11", "C4 | -0.71 -0.70 2.21 | 0.02 0.01 -0.05 | 0.03 0.00 | -2.11 -2.15", "C5 | -2.01 0.12 -0.07 | 0.00 -0.01 -0.03 | 0.00 0.00 | -2.09 -2.13", "Si1 | 0.87 0.40 -2.22 | -0.01 -0.10 0.18 | 0.04 0.00 | 2.96 2.94", "Si2 | 0.87 2.24 0.37 | 0.01 0.05 0.07 | 0.03 0.00 | 2.96 2.96", "Si3 | 2.38 -0.78 0.56 | -0.04 -0.01 -0.07 | 0.05 0.00 | 2.88 2.87", "C6 | 0.89 2.15 -2.80 | 0.00 -0.06 0.03 | 0.01 0.00 | -2.87 -2.85", "C7 | 2.44 -0.66 2.41 | -0.02 0.02 -0.04 | 0.02 0.00 | -2.88 -2.88"]}, "curves_in_HSE06": {"columns": "x | Q in u½Å | the cell's energy in eV above its own minimum, of C_Si–N_i(0) | of C_Si–N_i(-1). Brackets mark a point that the curve leaves out, as one charge's electrons are changing their state there or before it, and a dash one that wasn't obtained.", "points": ["-1.41 | -2.77 | 2.599 | –", "-1.07 | -2.11 | 1.420 | (2.037)", "-0.75 | -1.47 | 0.638 | 1.378", "-0.39 | -0.78 | 0.161 | 0.943", "0.00 | 0.00 | 0.000 | 0.612", "0.25 | 0.49 | 0.057 | 0.413", "0.50 | 0.98 | 0.225 | 0.220", "0.75 | 1.48 | 0.515 | 0.065", "1.00 | 1.97 | 0.936 | 0.000", "1.38 | 2.72 | (1.827) | 0.218", "1.62 | 3.18 | (2.521) | 0.636", "1.87 | 3.69 | – | 1.440", "2.12 | 4.17 | – | 2.648"]}, "repeats": {"HSE06_in_96_sites_at_one_k_point": {"level_above_valence_band_eV": 2.7, "distance_u½Å": 1.87, "relaxation_energies_eV": [0.97, 0.64], "barriers_eV": {"electron": 0.03}, "sum_of_that_cell's_own_two_relaxation_energies_at_those_structures_eV": {"HSE06 in our DFT code": 1.4, "HSE06 in VASP 6.6.1, at 600 eV": 1.394, "the RPA on HSE06's orbitals, in our DFT code, for which one k-point is rough, above all in a narrow gap": 1.445}}, "HSE06_in_320_sites_at_one_k_point": {"level_above_valence_band_eV": 2.68, "distance_u½Å": 1.93, "relaxation_energies_eV": [0.99, 0.66], "barriers_eV": {"electron": 0.03}, "cross_sections_at_300_K_cm²": {"electron": 1.2e-14, "hole": 2e-21}}}, "host_crystal": {"primitive_cell_Å": ["3.0779 0.0000 0.0000", "-1.5390 2.6655 0.0000", "0.0000 0.0000 10.0772"], "supercell_matrix": [[0, 4, 0], [2, -1, -1], [-5, -2, 0]], "nearest_image_Å": 12.3, "means_over_directions_in_r²SCAN": {"optical_permittivity": 6.64, "static_permittivity": 10.0, "mean_longitudinal_optical_phonon_meV": 121}, "masses_of_one_band_and_valley_in_HSE06": {"electron": {"density_of_states": 0.35, "harmonic_mean": 0.34}, "hole": {"density_of_states": 1.6, "harmonic_mean": 0.68}}}, "notes_on_the_results": {"notes_with_values_in_HSE06_unless_they_name_another_method": ["The search for starts, in HSE06 or r²SCAN, met a state well under its own lowest C_Si–N_i(0), at this charge or another, in which the host had rearranged further or another defect had formed. That state wasn't taken as a start.", "This C_Si–N_i(-1) lies 0.62 eV above the lowest that was found at that charge, which lies on the hexagonal site of Si. The level between the two charges' lowest states, which needs a change of site, is at 2.10 eV from the valence band's edge.", "The search for starts, in HSE06 or r²SCAN, met a state well under its own lowest C_Si–N_i(-1), at this charge or another, in which the host had rearranged further or another defect had formed. That state wasn't taken as a start.", "In DD-r²SCAN and r²SCAN the range of the hole's barrier includes an extension from a point at which two orbitals seem to mix, which tends to be too high."]}, "run_times": ["HSE06 relaxation and search for lower electronic states in our DFT code, 4 runs (161 atoms): 24 to 35 s each on one H100.", "HSE06 in our DFT code: both charges' relaxations, the points of both curves, and the searches for lower electronic states, 3 runs (97 to 321 atoms): 70 to 248 s each on one H100.", "HSE06 relaxation of the perfect supercell, and band edges in the primitive cell, in our DFT code (160 atoms): 14 s on one H200.", "HSE06 electron–phonon couplings with the band edges in our DFT code, 2 runs (161 to 321 atoms): 65 to 291 s each on one H100.", "DD-r²SCAN in our DFT code: both charges' relaxations, the points of both curves, and the searches for lower electronic states (161 atoms): 258 s on one H100.", "DD-r²SCAN relaxation of the perfect supercell, and band edges in the primitive cell, in our DFT code (160 atoms): 15 s on one H200.", "HISS in our DFT code: both charges' relaxations, the points of both curves, and the searches for lower electronic states (161 atoms): 294 s on one H100.", "HISS relaxation of the perfect supercell, and band edges in the primitive cell, in our DFT code (160 atoms): 38 s on one H200.", "r²SCAN in our DFT code: both charges' relaxations, the points of both curves, and the searches for lower electronic states (161 atoms): 1,464 s on 32 vCPUs (AMD EPYC 9755).", "r²SCAN relaxation of the perfect supercell, and band edges in the primitive cell, in our DFT code (160 atoms): 17 s on 32 vCPUs (AMD EPYC).", "HSE06 relaxation of the perfect supercell, and band edges in the primitive cell, in our DFT code, 2 runs (96 to 320 atoms): 11 to 15 s each on one H100.", "two points in the RPA on HSE06's orbitals in our DFT code, in the small cell, 2 runs (97 atoms): 150 to 227 s each on one H100."]}